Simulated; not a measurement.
{"formula": "C4H10HgS2", "space_group": "C2/c", "property": "relaxed structure and formation energy", "method": {"name": "r²SCAN+rVV10", "program": "dft", "known_error": "On molecular and organic crystals with hydrogen in our tests, none with a Hubbard U, it put 14 formation energies 0.1 eV per atom below their measured enthalpies, and made volumes 5% too small, on average. Its competing phases and elements may have used any of our builds. Put on one zero, their energies agreed within 0.13 meV per atom in nine of ten, but about one magnetic run in fifty ended in another state."}, "notes": ["DFT took every step of the relaxation. No distortion of lower symmetry was looked for, except any that an order of spins or orbitals brings, so the crystal may be unstable against one.", "The values with spin–orbit coupling rest on a further run, with no atom moved. All the others leave it out.", "The hull is built from a list of measured and predicted phases of these elements, in the same method. Most of those were relaxed by a learned potential and then loosely by DFT, which in a few left the potential's cell as it was.", "The formation energy leaves out zero-point energy, which matters with so much hydrogen.", "The cohesive energy is relative to free atoms, and not to free molecules.", "An organic compound can lie far above the hull and still keep, since its bonds change only over high barriers.", "The groups are judged by their atoms' distances, and leave out bonds to metals.", "A label such as C1 counts that element's sites, in the structure's order.", "Our list of phases has no other structure of this formula, so none was compared.", "In a crystal of molecules, the gap in r²SCAN+rVV10 was typically 35 to 45% narrower than by G₀W₀ in our tests."], "values": {"formation_energy_eV_per_atom": -0.161, "energy_above_hull_meV_per_atom": 56, "cohesive_energy_eV_per_atom": 3.76, "band_gap_eV": 3.13, "gap_is_direct": false, "least_direct_gap_eV": 3.23, "density_g_per_cm3": 3.02, "volume_Å3_per_atom": 10.45, "magnetic_order": "none", "formation_energy_with_spin_orbit_eV_per_atom": -0.163, "band_gap_with_spin_orbit_eV": 3.13, "least_direct_gap_with_spin_orbit_eV": 3.24, "covalent_groups_of_non_metals_per_formula_unit": {"C2H5S": 2}, "dimensions_of_bonding": 0, "is_polar": false, "nearest_neighbours_Å": {"C–H": 1.09, "C–S": 1.83, "Hg–S": 2.37}, "neighbours": {"Hg": "4 S (2 at 2.37 and 2 at 3.16 Å, the nearest two 176° apart) [HgS₄, with angles of 85, 98, 100 and 176°; 2 more S at 3.28 Å]", "C1": "2 H at 1.09 Å (108° apart), 1 C at 1.52 Å and 1 S at 1.83 Å (C–C–S 111°)", "C2": "3 H at 1.09 Å and 1 C at 1.52 Å", "H1, H2, H3, H4 and H5": "1 C at 1.09 Å", "S": "1 C at 1.83 Å and 2 Hg at 2.37 and 3.16 Å"}, "shortest_distances_of_other_pairs_Å": {"Hg–C": 3.33}, "lowest_mixture_of_other_formulas": [{"formula": "CH4", "space_group": "I-43m", "share_of_atoms": 0.735, "formation_energy_eV_per_atom": -0.258, "structure_is_from": "the Materials Project"}, {"formula": "HgS", "space_group": "P3_221", "share_of_atoms": 0.118, "formation_energy_eV_per_atom": -0.242, "structure_is_from": "the Materials Project"}, {"formula": "C", "share_of_atoms": 0.088}, {"formula": "S", "share_of_atoms": 0.059}], "energy_above_that_mixture_meV_per_atom": 56}, "measured": ["Measured at 294 K: a = 7.342 Å, b = 4.702 Å, c = 22.789 Å and β = 96.55° (Fraser et al., Acta Crystallographica C, 1995; COD 2003289). The relaxed volume is 9.1% smaller. In the measured cell, the relaxed fractional coordinates put every atom but H within 0.23 Å of its measured place, and every H within 0.41 Å. A measured place of H is often rough, above all where it was found with X-rays, which hardly see H and put it too near the atom that it is bonded to.", "Measured: volume 11.49 Å³/atom (294 K, diffraction)."], "structure": {"cell": {"a": 7.278, "b": 4.241, "c": 23.1, "beta": 94.86}, "sites": [["Hg", "4e", 0, 0.1673, 0.25], ["C", "8f", 0.1087, 0.0467, 0.6187], ["C", "8f", 0.2001, 0.0337, 0.0639], ["H", "8f", 0.0349, 0.0295, 0.3848], ["H", "8f", 0.1113, 0.3003, 0.6271], ["H", "8f", 0.1325, 0.0941, 0.5269], ["H", "8f", 0.154, 0.469, 0.4324], ["H", "8f", 0.191, 0.2859, 0.0543], ["S", "8f", 0.227, 0.1475, 0.1822]], "relaxed_in": "r²SCAN+rVV10", "before_relaxation": {"source": "a measured one from the Crystallography Open Database", "space_group": "C2/c", "cell": {"a": 7.342, "b": 4.702, "c": 22.789, "beta": 96.55}, "sites": [["Hg", "4e", 0, 0.2089, 0.25], ["C", "8f", 0.1239, 0.0277, 0.6234], ["C", "8f", 0.2108, 0.0264, 0.0687], ["H", "8f", 0.0099, 0.016, 0.3846], ["H", "8f", 0.1408, 0.2324, 0.6344], ["H", "8f", 0.1522, 0.0986, 0.5361], ["H", "8f", 0.1554, 0.4813, 0.4241], ["H", "8f", 0.1939, 0.2297, 0.0569], ["S", "8f", 0.2248, 0.1936, 0.1849]]}}, "notes_on_the_results": {"notes": ["Its volume ends 9% smaller and its cell's b ends 10% shorter than in the measured structure from which it began. The calculation leaves out thermal and zero-point expansion.", "Through its 4 S, Hg shares corners with 4 Hg (Hg–S–Hg 98°). That count leaves out C.", "The strongest bonds, judged by their lengths, form separate HgC₄H₁₀S₂ groups, and the shortest contact between those is H–H at 2.30 Å. Between atoms other than H it is Hg–S at 3.16 Å.", "The formation energy is relative to solid Hg, graphite, H₂ molecules and orthorhombic S₈.", "The relaxed crystal is itself among the listed phases, and the Materials Project or the COD lists a sample in its space group.", "No moments survive from a start with parallel spins.", "The band gap is indirect, from the zone-boundary point k = (0.5, 0.5, 0) to Γ. The least direct gap lies at Γ. Here k is in the reciprocal axes of the conventional cell."]}, "run_times": {"relaxation_and_ground_state": ["The learned potential PET-MAD, first guess at the structure, which DFT may not use (34 atoms): 16 s on 4 vCPUs (AMD EPYC).", "r²SCAN+rVV10 single point, 2 runs (34 atoms, spin-polarised): 7 s (32 k-points) and 8 s (27 k-points) on 16 vCPUs (AMD EPYC).", "r²SCAN+rVV10 single point (34 atoms, 25 k-points): 11 s on 4 vCPUs (AMD EPYC).", "r²SCAN+rVV10 relaxation, 7 runs (34 atoms): from 7 s (32 k-points, 2 steps) to 24 s (32 k-points, 13 steps) on 16 vCPUs (AMD EPYC), summing to 95 s.", "r²SCAN+rVV10 single point with band energies, 2 runs (34 atoms, 32 k-points): 5 s (bands at 26 k-points) and 10 s (bands at 69 k-points) on 16 vCPUs (AMD EPYC).", "r²SCAN+rVV10+SOC single point with band energies (34 atoms, 25 k-points, bands at 11 k-points): 11 s on 16 vCPUs (AMD EPYC).", "Together these used 38 vCPU-minutes."]}}